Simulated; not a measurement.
{"formula": "PrNiZn", "space_group": "P-62m", "property": "vacancy", "of": {"defect": "Ni vacancy", "site": ["Ni", "2d", "1/3", "2/3", 0.5], "charge": 0}, "method": {"name": "r²SCAN supercell, relaxed in a fixed cell", "program": "our DFT code", "known_error": "In 25 pure metals the vacancy's energy was 0.3 eV from the measured one on average and up to 1.1 eV off; no alloy or metallic compound was checked, and of magnetic compounds only two oxides, whose O vacancies were 0.3 and 0.9 eV too high."}, "notes": ["It is in a supercell of 54 atoms that repeats every 10.6 Å.", "The 4f electrons of Pr are held in the core, so their moments are left out, and their number can't change beside a vacancy.", "In the compound the chemical potential of Ni is at most its element's, and wherever it is lower, the vacancy costs less by as much.", "An element's sites are numbered in the order in which the structure lists them.", "The remaining notes are on the crystal's structure and ground state.", "Pr is calculated as trivalent, with its 4f electrons held in the core, so their moment and levels are left out. Its PAW file is pslibrary's, regenerated with an added f projector that was set by agreement with VASP."], "structure": {"cell": {"a": 7.193, "c": 3.866}, "sites": [["Pr", "3f", 0.416, 0, 0], ["Ni", "1a", 0, 0, 0], ["Ni", "2d", "1/3", "2/3", 0.5], ["Zn", "3g", 0.7724, 0, 0.5]], "relaxed_in": "r²SCAN", "starting_structure": "a calculated one from the Materials Project"}, "values": {"formation_energy_with_its_atom_put_in_its_element_eV": 0.26, "the_same_with_no_atom_moved_eV": 0.37, "element_as": "ferromagnetic fcc Ni (space group Fm-3m)", "change_of_net_moment_without_4f_moments_muB": 0.0}, "ground_state": {"method": "r²SCAN", "program": "our DFT code", "energy_above_hull_meV_per_atom": 10, "magnetic_order_without_4f_moments": "none"}, "notes_on_the_results": {"notes": ["Of the sites that DFT relaxed, the cheapest is Ni2.", "Relaxing moves the nearest atoms: 3 Zn by 0.13 Å outwards; 6 Pr by under 0.01 Å.", "A learned potential (PET-OMat) gave DFT its first guesses, and found no other low minimum by pushing the atoms around this vacancy. Also relaxed: Ni1, 0.53 eV higher (its largest move is Zn's 0.10 Å). That comparison is only on the relaxation's coarser k-points."]}, "run_times": {"this_property": ["The learned potential PET-OMat, relaxations of a supercell with a vacancy (53 atoms, 2 defect positions): 31 s on 16 vCPUs (AMD EPYC).", "Our DFT code, r²SCAN relaxation in a fixed cell, 3 runs (3×3×3 k-mesh): from 40 s (53 atoms, 3 steps) to 1.8 min (54 atoms, 4 steps) on 16 vCPUs (AMD EPYC), summing to 3.2 min.", "Our DFT code, r²SCAN single point, 8 runs: from 25 s (53 atoms, 3×3×3 k-mesh) to 1.8 min (53 atoms, 3×3×3 k-mesh, spin-polarised) on 16 vCPUs (AMD EPYC), summing to 8.8 min.", "Our DFT code, r²SCAN single point (9 atoms, 162 k-points): 13 s on 4 vCPUs (AMD EPYC).", "Together these used 3.4 vCPU-hours.", "Its runs, timed or not, include those on the perfect crystal, but not any shared ones behind its element's energy."]}}